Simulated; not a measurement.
{"formula": "W2MoSe2S4", "space_group": "P-6m2", "property": "point defect", "of": {"defect": "N on Se's site"}, "method": {"name": "r²SCAN+rVV10 supercell at one k-point, searched from several starting structures in PBEsol, corrected for its size, and set against HSE06's band edges", "program": "VASP 6.6.1, with our DFT code for the band edges and the permittivity, and pydefect 0.10.1 for the correction", "known_error": "Twenty-four acceptors' levels were 0.26 eV from measured ones on average, and mostly too deep; formation energies were 0.5 eV off for Schottky and Frenkel pairs, nearly all in halides, and a like calculation of neutral oxygen vacancies was 0.8 eV off."}, "notes": ["Charges from +1 to −1 were calculated, in a supercell of 81 atoms whose images lie 9.6 Å apart. There, at one mean-value k-point, away from Γ, VASP relaxed eight defect structures with PBEsol, and then, with r²SCAN+rVV10, the best at each charge that the defect held. A relaxation stops, often at its first step in the second functional, once it is predicted to gain under 4 meV more in the first or 8 meV in the second, and that gain is counted. One that runs out of steps may have up to 50 meV left. The size correction (after Kumagai and Oba) uses a static permittivity of 5.1 to 14.0 by axis.", "N₂ is taken as no richer than at 1000 K and 1 bar, and all else is at 0 K.", "Only the nearest neighbours are listed, so longer bonds may be left out.", "The remaining notes are on the crystal's structure and ground state.", "The gap in r²SCAN+rVV10 is typically 20 to 30% too narrow, by our tests."], "caution": "Some of these results are doubtful; see the notes after them.", "values": {"host_band_gap_eV": 1.48, "stable_charges": [0, -1], "transition_levels": [{"charges": "0/-1", "above_valence_band_eV": 0.47, "below_conduction_band_eV": 1.01}], "formation_energy_with_fermi_level_at_valence_band_top_eV": {"0": 1.35, "-1": 1.82}, "formation_energy_with_fermi_level_in_mid_gap_eV": 1.08, "growth_for_these_energies": {"favours_the_defect": "most", "chemical_potentials_from_elements_at_0_K_eV": {"N": -1.03, "Se": -0.99}, "in_equilibrium_with": ["the phases into which the crystal would decompose, in its place", "N₂ gas at 1000 K and 1 bar", "solid WS₂ from the Materials Project", "solid MoSe₂ from the Materials Project", "solid WN from OQMD", "solid Mo₃Se₄S₂ from our own calculations"]}, "unpaired_electrons": {"0": 1, "-1": 0}}, "structure": {"cell": {"a": 3.21, "c": 19.655}, "sites": [["W", "2g", 0, 0, 0.327], ["Mo", "1c", "1/3", "2/3", 0], ["Se", "2g", 0, 0, 0.086], ["S", "2h", "1/3", "2/3", 0.2481], ["S", "2h", "1/3", "2/3", 0.4058]], "relaxed_in": "r²SCAN+rVV10", "starting_structure": "a calculated one from the Alexandria database"}, "ground_state": {"method": "r²SCAN+rVV10", "program": "our DFT code", "energy_above_hull_meV_per_atom": 20, "magnetic_order": "none"}, "notes_on_the_results": {"notes": ["Aligned by the mean electrostatic potential, HSE06's valence-band top lies 0.23 eV below r²SCAN+rVV10's, and its conduction-band bottom 0.12 eV above r²SCAN+rVV10's, whose gap is 1.13 eV with the supercell's settings. These values leave out spin–orbit coupling, which narrows the ground state's gap by 0.05 eV. Unless it is said below, a deep level stays put while those edges move, so its depth changes by that edge's shift.", "At a charge of 0 the hole has a wide orbital made of the band's own states, so that hole's energy is counted from the valence-band top, and moves with it from r²SCAN to HSE06.", "At a charge of −1, it has 3 Mo at 1.99 Å, where Se had 3 Mo at 2.51 Å, and lies 0.7 Å off the site. At a charge of 0, with one unpaired electron and 67% of the atoms' spin on two Mo and one N, it has 3 Mo at 1.99 Å, where Se had 3 Mo at 2.51 Å, and lies 0.8 Å off the site.", "These energies put the crystal 20 meV per atom above its competing phases of other formulas, which is within the functional's error, so it is taken as level with them, which narrows the chemical potentials' range or fixes them.", "The following capture's numbers are only for information, and aren't settled, since a carrier has a wide orbital, which so small a cell confines. At a charge of 0 the defect can capture an electron from the conduction-band bottom, which frees 1.01 eV. The atoms then move, by 0.5 amu^½ Å in mass-weighted distance, and give 0.03 eV to phonons, so the emission peaks at 0.97 eV. They relax too little within the cell for the phonons' energy to be told from noise, but by a classical estimate the band is 0.09 eV wide at half its height at 300 K. As it came, that energy is 48 meV, for a Huang–Rhys factor of 0.6, which is only for information. The two states' parabolas cross 7.8 eV up, which is the classical barrier to capture without light. Any error in HSE06's gap passes into these energies."]}, "run_times": {"this_property": ["Our DFT code, r²SCAN single point, 2 runs (9 atoms): 16 s (98 k-points) and 18 s (288 k-points) on 4 vCPUs (AMD EPYC).", "Our DFT code, r²SCAN single point with band energies, 3 runs (9 atoms, 98 k-points): from 13 s (bands at 28 k-points) to 22 s (bands at 67 k-points) on 4 vCPUs (AMD EPYC), summing to 48 s.", "Our DFT code, HSE06 single point with band energies (9 atoms, 162 k-points, bands at 1 k-point): 62 s on 16 vCPUs (Intel Xeon).", "Our DFT code, r²SCAN single point with band energies (9 atoms, 162 k-points, bands at 4 k-points): 8 s on 4 vCPUs (Intel Xeon).", "Our DFT code, r²SCAN DFPT Γ-point phonons, permittivity and Born charges with their ground state (9 atoms, 200 k-points, further k-points of its own for the field's response): 52 s on 16 vCPUs (Intel Xeon).", "pydefect, finite-size charge corrections, 9 runs: 2 to 4 s each on 4 vCPUs (AMD EPYC), summing to 24 s.", "Its runs, timed or not, include those on the perfect crystal, and any on an element, but not those behind its hull of competing phases."]}}